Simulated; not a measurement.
{"formula": "K2LiScCl6", "space_group": "P2_1/c", "property": "Bader charges", "method": {"name": "r²SCAN+rVV10, with Bader's analysis of the density", "program": "our DFT code", "known_error": "In our tests on over 100 crystals, our DFT code's and VASP's mean charges of an element differed by 0.01 e in the median, and by about 0.3 e at most, in perchlorates, where our DFT code's match a calculation with all the electrons."}, "notes": ["A Bader charge is not an oxidation state: in a salt it's usually smaller, and in an alloy it also counts how the atoms share the space.", "Our own script averages the atoms' charges, and gives any maximum of the density on a bond between two like atoms of a non-metal or metalloid to those atoms.", "The remaining notes are on the crystal's structure and ground state.", "The gap of a halide in r²SCAN+rVV10 is typically 25 to 35% too narrow, by our tests."], "caution": "The crystal's structure or ground state is in some doubt; see the notes after the results.", "values": {"mean_charges_e": {"K": 0.87, "Li": 0.92, "Sc": 2.02, "Cl": -0.78}, "mean_basin_volumes_Å3": {"K": 20.8, "Li": 3.7, "Sc": 9.5, "Cl": 31.1}}, "structure": {"cell": {"a": 6.922, "b": 7.035, "c": 12.066, "beta": 124.83}, "sites": [["K", "4e", 0.237, 0.0483, 0.7494], ["Li", "2a", 0, 0, 0], ["Sc", "2d", 0.5, 0, 0.5], ["Cl", "4e", 0.179, 0.2048, 0.4679], ["Cl", "4e", 0.2665, 0.7118, 0.4699], ["Cl", "4e", 0.3146, 0.0057, 0.2532]], "relaxed_in": "r²SCAN+rVV10", "starting_structure": "a calculated one from the Alexandria database"}, "ground_state": {"method": "r²SCAN+rVV10", "program": "our DFT code", "energy_above_hull_meV_per_atom": 0, "magnetic_order": "none"}, "notes_on_the_results": {"notes": ["The remaining notes are on the crystal's structure and ground state.", "Learned potentials relaxed some other structures of this formula and put them higher, and DFT didn't calculate them, so one may still be lower."]}, "run_times": {"this_property": ["Our DFT code, r²SCAN+rVV10 single point with Bader charges (20 atoms, 90 k-points): 16 s on 16 vCPUs (Intel Xeon)."]}}